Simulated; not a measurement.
{"formula": "Ba2CrAmO6", "space_group": "Fm-3m", "property": "orbital make-up of the electronic states", "method": {"name": "r²SCAN+U (U = 1 eV on Cr), with Löwdin's projections of the states", "program": "our DFT code", "known_error": "In our tests on eleven compounds of Cr to Ni, VASP's U, which acts on other orbitals than our DFT code's, gave the d states 1 to 9 points more of the valence edge, in one made the lowest empty state another band's, and moved the d states' centre up by up to 0.4 eV and the anion's p down by up to 0.6 in the five where those were compared, while another choice of orbitals often changes a share by 10 to 60% of itself."}, "notes": ["Our DFT code projects the states on free atoms' orbitals, made orthogonal by Löwdin's method, and our own script averages over energy, so counts and shares are approximate.", "A shell's centre is the mean energy of the middle 80% of its filled states, over all its element's atoms, and its marks are the means around their 10% and 90% points. Its count includes its share of the bonds, so a formally empty shell has one too.", "What a shell has below the lowest energy that is counted, as in the 2s bands of N, O and F, is left out, so its count can be short.", "Energies are from the valence-band top, and states are counted down to −12 eV, or −17 for Ba 5p. A shell may have gaps between its marks, so its centre is a mean and needn't be a level. Weight in a distant band can pull a mark far out, and the centre too.", "The U lowers the filled states of the shell that it acts on and raises the empty ones, so these figures depend on its size.", "In reality the 5f states of Am are much changed by spin–orbit coupling and by correlation, which are left out, so their figures are only a rough guide.", "The shares of the highest filled and the lowest empty state are means over any states that are degenerate with them. Those within 0.3 eV can differ, since a flatter band nearby can outweigh that state.", "The rest of the states lies in shells that aren't named, such as most elements' outer s, or in no orbital, as between the atoms. Most metals' empty p shells aren't projected on, so their neighbours' counts and shares take in part of that weight.", "The empty d shell of Ba is projected on for the shares, and not for the counts.", "The d shells of Ba and Am are wide enough to take in part of the neighbours' states, so their weight in the filled states can be too high.", "These states are calculated without spin–orbit coupling, which would split Ba 5p.", "The remaining notes are on the crystal's structure and ground state.", "Nearly all the compounds of Am from which the hull is built are copies of like elements' compounds, so a missing competing phase is likelier than usual.", "A partly filled 5f shell has several states in r²SCAN, and a calculation can end in one that is up to 0.1 eV per atom above the lowest, with another gap and another ranking of the magnetic orders. In our tests against measurement, r²SCAN bound trivalent americium too weakly, by about 0.8 eV for each Am atom, and tetravalent by 0.4. So it can make americium divalent where it really isn't.", "The ground state's moments on americium are the spins alone, without the orbital moments that spin–orbit coupling brings. In trivalent americium, the usual kind, the orbital moment cancels the spin, so americium may really have no moment.", "r²SCAN puts the filled 5f levels of americium too high and the empty ones too low, so the real gap may be much wider than r²SCAN's, as it was by 1.5 to 2 eV in our tests of three dioxides.", "r²SCAN+U can choose the wrong magnetic order, or give one to a crystal that really has none."], "structure": {"cell": {"a": 8.27}, "sites": [["Ba", "8c", 0.25, 0.25, 0.25], ["Cr", "4a", 0, 0, 0], ["Am", "4b", 0.5, 0.5, 0.5], ["O", "24e", 0.2435, 0, 0]], "relaxed_in": "r²SCAN+U (U = 1 eV on Cr)", "starting_structure": "a guess, made by putting other elements into another crystal's structure, with its cell estimated from like compounds, by learned potentials and a fit to DFT's volumes"}, "values": {"filled_shells": {"Ba 5p": {"electrons_per_atom": 5.9, "centre_eV": -11.22, "lower_mark_eV": -11.5, "upper_mark_eV": -9.9}, "Cr 3d": {"electrons_per_atom": 4.1, "centre_eV": -2.17, "lower_mark_eV": -4.3, "upper_mark_eV": -0.2}, "Am 6d": {"electrons_per_atom": 1.7, "centre_eV": -3.66, "lower_mark_eV": -8.6, "upper_mark_eV": -2.2}, "Am 5f": {"electrons_per_atom": 5.8, "centre_eV": -1.73, "lower_mark_eV": -3.3, "upper_mark_eV": -0.5}, "O 2p": {"electrons_per_atom": 4.9, "centre_eV": -2.66, "lower_mark_eV": -4.3, "upper_mark_eV": -0.9}}, "shares_within_0.3_eV_of_the_valence_band_top_percent": {"Cr 3d": 47, "O 2p": 40, "Am 5f": 9, "Ba 5d": 2, "the rest": 2}, "shares_within_0.3_eV_of_the_conduction_band_bottom_percent": {"Am 5f": 63, "O 2p": 24, "Cr 3d": 7, "the rest": 6}, "shares_of_the_highest_filled_state_percent": {"Cr 3d": 55, "O 2p": 41, "Ba 5d": 2, "the rest": 2}, "shares_of_the_lowest_empty_state_percent": {"Am 5f": 71, "O 2p": 18, "Cr 3d": 2, "the rest": 8}, "other_spins_edge_below_the_valence_band_top_eV": 0.16, "other_spins_edge_above_the_conduction_band_bottom_eV": 1.55, "top_and_bottom_have_opposite_spins": true}, "ground_state": {"method": "r²SCAN+U", "program": "our DFT code", "energy_above_hull_meV_per_atom": 24, "magnetic_order": "ferrimagnetic"}, "notes_on_the_results": {"notes": ["The highest energy at which Ba 5p holds most of the states is −10.96 eV, and the next band begins 5.65 eV above that."]}, "run_times": {"this_property": ["Our DFT code, r²SCAN+U single point with density of states, 2 runs (10 atoms, 6×6×6 k-mesh, 12×12×12 k-mesh for the density of states, spin-polarised): 9 s each on 16 vCPUs (AMD EPYC).", "Of these, the runs added for the analysis of the shells (methods run: r²SCAN+U) used 2.4 vCPU-minutes.", "Of these, the runs added for the analysis of the band edges (methods run: r²SCAN+U) used 2.4 vCPU-minutes.", "A calculation may also rest on runs that weren't added for it."]}}